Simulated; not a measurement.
{"formula": "C10H11Br2CuNO5S", "space_group": "P-1", "property": "relaxed structure and formation energy", "method": {"name": "r²SCAN+rVV10", "program": "dft", "known_error": "On molecular and organic crystals with hydrogen in our tests, none with a Hubbard U, it put 14 formation energies 0.1 eV per atom below their measured enthalpies, and made volumes 5% too small, on average. Its competing phases and elements may have used any of our builds. Put on one zero, their energies agreed within 0.13 meV per atom in nine of ten, but about one magnetic run in fifty ended in another state."}, "notes": ["The hull is built from a list of measured and predicted phases of these elements, in the same method. Most of those were relaxed by a learned potential and then loosely by DFT, which in a few left the potential's cell as it was.", "In our tests the cohesive energies of 22 transition metals missed by 0.4 eV per atom on average, and a compound carries its elements' errors in proportion.", "The formation energy leaves out zero-point energy, which matters with so much hydrogen.", "The cohesive energy is relative to free atoms, and not to free molecules.", "An organic compound can lie far above the hull and still keep, since its bonds change only over high barriers.", "The groups are judged by their atoms' distances, and leave out bonds to metals.", "A label such as H1 counts that element's sites, in the structure's order.", "Our list of phases has no other structure of this formula, so none was compared.", "r²SCAN binds monovalent Cu in oxides too weakly against divalent Cu and the metal, by about 0.1 eV for each Cu atom in our test against measurement. So it makes Cu₂O unstable against CuO and Cu, though the real one is stable.", "Without a U, the gap in r²SCAN+rVV10 of a compound with moments on an open d shell can be several times too narrow.", "r²SCAN+rVV10 can choose the wrong magnetic order, or give one to a crystal that really has none."], "caution": "Some of these results are doubtful; see the notes after them.", "structure": {"cell": {"a": 5.164, "b": 9.126, "c": 14.7, "alpha": 88.83, "beta": 90.17, "gamma": 72.66}, "sites": [["N", "2i", 0.1331, 0.0752, 0.2836], ["H", "2i", 0.0321, 0.3269, 0.456], ["H", "2i", -0.0542, 0.4311, 0.615], ["H", "2i", 0.1533, 0.4113, 0.7136], ["H", "2i", 0.1352, 0.7021, 0.7097], ["H", "2i", 0.1777, 0.1244, 0.4557], ["H", "2i", 0.2115, 0.2842, 0.3082], ["H", "2i", 0.232, 0.4596, 0.9596], ["H", "2i", 0.4085, 0.1834, 0.6026], ["H", "2i", 0.3185, -0.0126, 0.9049], ["H", "2i", 0.2938, 0.4282, 0.6041], ["H", "2i", 0.4124, 0.1386, 0.207], ["Cu", "2i", 0.035, 0.0755, 0.6733], ["C", "2i", 0.0225, 0.2214, 0.425], ["C", "2i", 0.0551, 0.2287, 0.3224], ["C", "2i", 0.1518, 0.3829, 0.6419], ["C", "2i", 0.2561, 0.2221, 0.9391], ["C", "2i", 0.3235, 0.3572, 0.9216], ["C", "2i", 0.3233, 0.0469, 0.2239], ["C", "2i", 0.3563, 0.7729, 0.1959], ["C", "2i", 0.372, 0.0919, 0.891], ["C", "2i", 0.4351, 0.9074, 0.1764], ["C", "2i", 0.4887, 0.6423, 0.1443], ["O", "2i", 0.1801, 0.7645, 0.2559], ["O", "2i", 0.2325, 0.2193, 0.6332], ["O", "2i", 0.2883, 0.8482, 0.4519], ["O", "2i", 0.3262, 0.9242, 0.6084], ["O", "2i", 0.5028, 0.6555, 0.5691], ["S", "2i", 0.298, 0.7992, 0.5483], ["Br", "2i", 0.002, 0.7771, 0.9688], ["Br", "2i", 0.3872, 0.4613, 0.166]], "relaxed_in": "r²SCAN+rVV10", "before_relaxation": {"source": "a measured one from the Crystallography Open Database", "space_group": "P-1", "cell": {"a": 5.28, "b": 9.374, "c": 14.785, "alpha": 87.97, "beta": 88.26, "gamma": 74.02}, "sites": [["N", "2i", 0.1466, 0.0639, 0.2819], ["H", "2i", 0.0422, 0.3039, 0.4423], ["H", "2i", 0.0459, 0.4304, 0.5893], ["H", "2i", 0.08, 0.4143, 0.6944], ["H", "2i", 0.092, 0.7265, 0.7106], ["H", "2i", 0.1639, 0.1311, 0.4442], ["H", "2i", 0.206, 0.2646, 0.3026], ["H", "2i", 0.2485, 0.4422, 0.9524], ["H", "2i", 0.2819, 0.2258, 0.5783], ["H", "2i", 0.314, 0.0126, 0.9061], ["H", "2i", 0.3218, 0.4165, 0.6307], ["H", "2i", 0.3964, 0.1176, 0.2036], ["Cu", "2i", 0.0223, 0.0862, 0.6716], ["C", "2i", 0.0276, 0.2119, 0.4178], ["C", "2i", 0.069, 0.2162, 0.3176], ["C", "2i", 0.164, 0.3851, 0.6369], ["C", "2i", 0.254, 0.2257, 0.9415], ["C", "2i", 0.325, 0.3562, 0.9211], ["C", "2i", 0.328, 0.0388, 0.2206], ["C", "2i", 0.36, 0.7707, 0.1957], ["C", "2i", 0.366, 0.0985, 0.8936], ["C", "2i", 0.44, 0.8999, 0.1746], ["C", "2i", 0.489, 0.645, 0.1461], ["O", "2i", 0.1812, 0.7638, 0.2558], ["O", "2i", 0.229, 0.224, 0.631], ["O", "2i", 0.2841, 0.8481, 0.4555], ["O", "2i", 0.3002, 0.9409, 0.6045], ["O", "2i", 0.48, 0.6801, 0.5767], ["S", "2i", 0.2836, 0.8124, 0.5525], ["Br", "2i", 0.0076, 0.7742, 0.9678], ["Br", "2i", 0.3854, 0.4691, 0.1686]]}}, "values": {"formation_energy_eV_per_atom": -0.332, "energy_above_hull_meV_per_atom": 284, "cohesive_energy_eV_per_atom": 4.59, "band_gap_eV": 1.37, "gap_is_direct": false, "least_direct_gap_eV": 1.38, "density_g_per_cm3": 2.41, "volume_Å3_per_atom": 10.66, "magnetic_order": "ferromagnetic", "kind_of_order_is_decided_in_this_method": false, "net_moment_μB_per_formula_unit": 1.0, "covalent_groups_of_non_metals_per_formula_unit": {"C9H7Br2NO4S": 1, "CH4O": 1}, "dimensions_of_bonding": 0, "is_polar": false, "nearest_neighbours_Å": {"H–O": 0.98, "H–C": 1.08, "C–O": 1.29, "N–C": 1.29, "C–C": 1.37, "O–S": 1.44, "Cu–O": 1.88, "C–Br": 1.9}, "neighbours": {"N": "2 C at 1.29 and 1.47 Å (117° apart) and 1 Cu at 1.93 Å", "H1, H2, H3, H4, H5, H6, H7, H9, H10 and H11": "1 C at 1.08 to 1.10 Å", "H8": "1 O at 0.98 Å, facing 1 O at 1.71 Å (O–H···O 171°)", "Cu": "4 O (3 at 1.88 to 1.98 and 1 at 2.43 Å) and 1 N at 1.93 Å [CuO₄N square pyramid]", "C1": "2 H at 1.09 Å (109° apart), 1 C at 1.52 Å and 1 S at 1.76 Å (C–C–S 110°)", "C2": "2 H at 1.09 and 1.10 Å (108° apart), 1 N at 1.47 Å and 1 C at 1.52 Å (N–C–C 112°)", "C3": "3 H at 1.09 Å and 1 O at 1.43 Å", "C4 and C10": "2 C at 1.37 to 1.42 Å (121 to 123° apart) and 1 Br at 1.90 Å", "C5 and C8": "1 H at 1.08 Å and 2 C at 1.37 to 1.41 Å (C–C–C 119 to 120°)", "C6": "1 H at 1.09 Å, 1 N at 1.29 Å and 1 C at 1.43 Å (N–C–C 127°)", "C7": "1 O at 1.29 Å and 2 C at 1.42 and 1.43 Å", "C9": "3 C (1 at 1.41 and 2 at 1.43 Å)", "O1": "1 C at 1.29 Å and 1 Cu at 1.88 Å (C–O–Cu 128°)", "O2": "1 H at 0.98 Å, 1 C at 1.43 Å and 1 Cu at 1.97 Å (C–O–Cu 128°)", "O3": "1 S at 1.47 Å and 1 Cu at 2.43 Å (S–O–Cu 140°)", "O4": "1 S at 1.50 Å and 1 Cu at 1.98 Å (S–O–Cu 127°)", "O5": "1 S at 1.44 Å", "S": "3 O (1 at 1.44, 1 at 1.47 and 1 at 1.50 Å) and 1 C at 1.76 Å", "Br1 and Br2": "1 C at 1.90 Å"}, "lowest_mixture_of_other_formulas": [{"formula": "(H3O)Br·2H2O", "space_group": "Cc", "share_of_atoms": 0.355, "formation_energy_eV_per_atom": -0.978, "structure_is_from": "the Materials Project"}, {"formula": "C", "share_of_atoms": 0.29}, {"formula": "NH4Br", "space_group": "P-43m", "share_of_atoms": 0.194, "formation_energy_eV_per_atom": -0.6, "structure_is_from": "the Materials Project"}, {"formula": "CO2", "space_group": "Pa-3", "share_of_atoms": 0.097, "formation_energy_eV_per_atom": -1.384, "structure_is_from": "the Materials Project"}, {"formula": "CuS", "space_group": "R-3m", "share_of_atoms": 0.065, "formation_energy_eV_per_atom": -0.291, "structure_is_from": "our own calculations"}], "energy_above_that_mixture_meV_per_atom": 284}, "measured": ["Measured at an unlisted temperature: a = 5.280 Å, b = 9.374 Å, c = 14.785 Å, α = 87.97°, β = 88.26° and γ = 74.02° (Chen et al., Acta Crystallographica E, 2007; COD 2213128). The relaxed volume is 6.0% smaller. In the measured cell, the relaxed fractional coordinates put every atom but H within 0.26 Å of its measured place, and every H within 0.77 Å. A measured place of H is often rough, above all where it was found with X-rays, which hardly see H and put it too near the atom that it is bonded to."], "notes_on_the_results": {"notes": ["DFT reaches this structure both by itself and after a learned potential has taken the relaxation's first steps. No distortion of lower symmetry was looked for, except any that an order of spins or orbitals brings, so the crystal may be unstable against one.", "The lowest orders that were compared lie within 1 meV per magnetic atom of each other, so in this method the crystal would order only below about 10 K, if at all, unless other pairs of spins couple more strongly.", "Its volume ends 6% smaller than in the measured structure from which it began. The calculation leaves out thermal and zero-point expansion.", "Through its 1 N and 4 O, Cu shares corners with 2 S. Through its 3 O, S shares corners with 2 Cu. That count leaves out C and Br.", "The strongest bonds, judged by their lengths, form separate Cu₂C₂₀O₁₀N₂H₂₂S₂Br₄ groups, and the shortest contact between those is H–O at 1.71 Å. Between atoms other than H it is O–O at 2.69 Å.", "The formation energy is relative to N₂ molecules, H₂ molecules, fcc Cu, graphite, O₂ molecules, orthorhombic S₈ and solid Br₂.", "The CuS in the mixture lies 8 meV per atom below a measured form, which is in space group P6_3/mmc (COD 9009723).", "The magnetic order is undecided, since the lowest states are too close to rank with confidence.", "The band gap is indirect, from the zone-boundary point k = (0, 0.5, 0.5) to the zone-boundary point k = (0, 0, 0.5). Both edges of the gap belong to the minority spin. The least direct gap within one spin lies at the zone-boundary point k = (0, 0.5, 0.5). Here k is in the reciprocal axes of the conventional cell."]}, "run_times": {"relaxation_and_ground_state": ["The learned potential PET-MAD, first guess at the structure, which DFT may not use (62 atoms): 31 s on 4 vCPUs (Intel Xeon).", "r²SCAN+rVV10 single point, 24 runs: from 9 s (62 atoms, 18 k-points, spin-polarised, light settings) to 30 s (62 atoms, 12 k-points, spin-polarised, light settings) on 16 vCPUs, summing to 7.2 min.", "r²SCAN+rVV10 relaxation, 4 runs (spin-polarised): from 46 s (62 atoms, 12 k-points, 12 steps) to 66 s (62 atoms, 18 k-points, 14 steps) on 16 vCPUs (AMD EPYC), summing to 3.7 min.", "r²SCAN+rVV10 single point with band energies, 3 runs (62 atoms, 64 k-points, spin-polarised): from 46 s (bands at 15 k-points) to 2.5 min (bands at 71 k-points) on 16 vCPUs (AMD EPYC), summing to 4.2 min.", "Together these used 4.1 vCPU-hours."]}}